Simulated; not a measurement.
{"formula": "C7H12ClCuN5O6", "space_group": "P-1", "property": "orbital make-up of the electronic states", "method": {"name": "r²SCAN+rVV10, with Löwdin's projections of the states", "program": "our DFT code", "known_error": "In our tests on 61 crystals, our DFT code and VASP agreed within 0.05 eV on a centre and 1 point on a share nine times in ten, but another choice of orbitals often changes a share by 10 to 60% of itself, and typically moves a centre by 0.1 eV, or by 0.3 for an early metal's d and 0.7 for a metal's p."}, "notes": ["Our DFT code projects the states on free atoms' orbitals, made orthogonal by Löwdin's method, and our own script averages over energy, so counts and shares are approximate.", "A shell's centre is the mean energy of the middle 80% of its filled states, over all its element's atoms, and its marks are the means around their 10% and 90% points. Its count includes its share of the bonds, so a formally empty shell has one too.", "Energies are from the valence-band top, and states are counted down to −12 eV. A shell may have gaps between its marks, so its centre is a mean and needn't be a level. Weight in a distant band can pull a mark far out, and the centre too.", "The shares of the highest filled and the lowest empty state are means over any states that are degenerate with them. Those within 0.3 eV can differ, since a flatter band nearby can outweigh that state.", "The rest of the states lies in shells that aren't named, such as most elements' outer s, or in no orbital, as between the atoms. Most metals' empty p shells aren't projected on, so their neighbours' counts and shares take in part of that weight.", "The remaining notes are on the crystal's structure and ground state.", "r²SCAN binds monovalent Cu in oxides too weakly against divalent Cu and the metal, by about 0.1 eV for each Cu atom in our test against measurement. So it makes Cu₂O unstable against CuO and Cu, though the real one is stable. r²SCAN binds monovalent Cu in halides too weakly against divalent Cu and the metal, by 0.3 to 0.5 eV for each Cu atom in our tests against measurement. So it makes the real CuCl, CuBr and CuI unstable, and halides with less Cu too stable.", "Without a U, the gap in r²SCAN+rVV10 of a compound with moments on an open d shell can be several times too narrow.", "r²SCAN+rVV10 can choose the wrong magnetic order, or give one to a crystal that really has none."], "caution": "Some of these results are doubtful; see the notes after them.", "structure": {"cell": {"a": 6.747, "b": 9.129, "c": 11.068, "alpha": 107.41, "beta": 103.68, "gamma": 102.75}, "sites": [["Cu", "2i", 0.2031, 0.1609, 0.231], ["C", "2i", 0.0311, 0.1834, 0.9339], ["C", "2i", 0.0283, 0.687, 0.4408], ["C", "2i", 0.0749, 0.2463, 0.4657], ["C", "2i", 0.1769, 0.345, 0.9466], ["C", "2i", 0.2189, 0.2888, 0.728], ["C", "2i", 0.2567, 0.1935, 0.5107], ["C", "2i", 0.5047, 0.1673, 0.6993], ["O", "2i", -0.0033, 0.938, 0.1672], ["O", "2i", 0.0495, 0.815, 0.9742], ["O", "2i", 0.1313, 0.7269, 0.7137], ["O", "2i", 0.3503, 0.133, 0.4362], ["O", "2i", 0.3736, 0.0727, 0.1222], ["O", "2i", 0.3813, 0.7059, 0.9445], ["N", "2i", 0.024, 0.2346, 0.3378], ["N", "2i", 0.0475, 0.3318, 0.6876], ["N", "2i", 0.1953, 0.639, 0.4781], ["N", "2i", 0.3038, 0.3228, 0.8586], ["N", "2i", 0.3194, 0.214, 0.6451], ["H", "2i", 0.0757, 0.4173, 0.9225], ["H", "2i", 0.2604, 0.6546, 0.5752], ["H", "2i", 0.2589, 0.5855, 0.4088], ["H", "2i", 0.2823, 0.4079, 0.0501], ["H", "2i", 0.2419, 0.7252, 0.9333], ["H", "2i", 0.2644, -0.0192, 0.0445], ["H", "2i", 0.3651, 0.6244, 0.86], ["H", "2i", 0.4342, 0.2909, 0.8945], ["H", "2i", 0.3603, 0.7248, 0.2337], ["H", "2i", 0.4611, 0.1467, 0.0917], ["H", "2i", 0.463, 0.0878, 0.7522], ["H", "2i", 0.4499, 0.8973, 0.3837], ["Cl", "2i", 0.4278, 0.4193, 0.2977]], "relaxed_in": "r²SCAN+rVV10", "starting_structure": "a measured one from the Crystallography Open Database"}, "values": {"filled_shells": {"Cu 3d": {"electrons_per_atom": 9.3, "centre_eV": -2.02, "lower_mark_eV": -4.1, "upper_mark_eV": -0.6}, "C 2p": {"electrons_per_atom": 2.3, "centre_eV": -6.55, "lower_mark_eV": -10.5, "upper_mark_eV": -2.9}, "O 2p": {"electrons_per_atom": 4.8, "centre_eV": -4.53, "lower_mark_eV": -8.6, "upper_mark_eV": -1.4}, "N 2p": {"electrons_per_atom": 3.4, "centre_eV": -5.73, "lower_mark_eV": -10.3, "upper_mark_eV": -1.4}, "H 1s": {"electrons_per_atom": 0.5, "centre_eV": -6.96, "lower_mark_eV": -10.1, "upper_mark_eV": -4.0}, "Cl 3p": {"electrons_per_atom": 5.6, "centre_eV": -2.24, "lower_mark_eV": -3.7, "upper_mark_eV": -1.1}}, "shares_within_0.3_eV_of_the_valence_band_top_percent": {"Cu 3d": 35, "O 2p": 33, "N 2p": 12, "Cl 3p": 8, "C 2p": 3, "H 1s": 1, "the rest": 7}, "shares_within_0.3_eV_of_the_conduction_band_bottom_percent": {"Cu 3d": 44, "O 2p": 19, "N 2p": 16, "Cl 3p": 7, "C 2p": 7, "H 1s": 1, "the rest": 7}, "shares_of_the_highest_filled_state_percent": {"O 2p": 36, "Cu 3d": 22, "N 2p": 17, "Cl 3p": 12, "C 2p": 4, "H 1s": 1, "the rest": 8}, "shares_of_the_lowest_empty_state_percent": {"Cu 3d": 54, "O 2p": 17, "N 2p": 10, "Cl 3p": 7, "C 2p": 3, "H 1s": 1, "the rest": 8}, "other_spins_edge_below_the_valence_band_top_eV": 0.22, "other_spins_edge_above_the_conduction_band_bottom_eV": 0.24, "top_and_bottom_have_opposite_spins": true}, "ground_state": {"method": "r²SCAN+rVV10", "program": "our DFT code", "energy_above_hull_meV_per_atom": 198, "magnetic_order": "ferromagnetic", "kind_of_order_is_decided_in_this_method": false}, "notes_on_the_results": {"notes": ["What a shell has below the lowest energy that is counted, as in the 2s bands of N, O and F, is left out, so its count can be short. That limit may run through a band here, so the marks and centres of C 2p, N 2p and H 1s may depend on it.", "The remaining notes are on the crystal's structure and ground state.", "The magnetic order is undecided, since the lowest states are too close to rank with confidence."]}, "run_times": {"this_property": ["Our DFT code, r²SCAN+rVV10 single point with density of states (64 atoms, 36 k-points, 378-point k-mesh for the density of states, spin-polarised): 5.5 min on 16 vCPUs (AMD EPYC)."]}}